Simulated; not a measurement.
{"formula": "Mo2CoNi", "space_group": "Pmm2", "property": "Bader charges", "method": {"name": "r²SCAN, with Bader's analysis of the density", "program": "our DFT code", "known_error": "In our tests on over 100 crystals, our DFT code's and VASP's mean charges of an element differed by 0.01 e in the median, and by about 0.3 e at most, in perchlorates, where our DFT code's match a calculation with all the electrons."}, "notes": ["A Bader charge is not an oxidation state: in a salt it's usually smaller, and in an alloy it also counts how the atoms share the space.", "Our own script averages the atoms' charges, and gives any maximum of the density on a bond between two like atoms of a non-metal or metalloid to those atoms.", "Electrons between the atoms, as in an electride, count as an atom's unless the density has a maximum there.", "The remaining notes are on the crystal's structure and ground state.", "r²SCAN puts the magnetic metals Cr, Fe and Co too low in energy beside many of their compounds, so one that has been made can seem unstable, most of all where that element is among its competing phases.", "r²SCAN can give a metal moments that are too large, or that the real one lacks, and can choose the wrong order."], "structure": {"cell": {"a": 2.636, "b": 4.266, "c": 4.593}, "sites": [["Mo", "1a", 0, 0, 0], ["Mo", "1b", 0, 0.5, 0.3594], ["Co", "1c", 0.5, 0, 0.5126], ["Ni", "1d", 0.5, 0.5, 0.8438]], "relaxed_in": "r²SCAN", "starting_structure": "a calculated one from the Alexandria database"}, "values": {"mean_charges_e": {"Mo": 0.42, "Co": -0.37, "Ni": -0.48}, "mean_basin_volumes_Å3": {"Mo": 13.9, "Co": 11.9, "Ni": 11.9}}, "ground_state": {"method": "r²SCAN", "program": "our DFT code", "energy_above_hull_meV_per_atom": 98, "magnetic_order": "antiferromagnetic"}, "run_times": {"this_property": ["Our DFT code, r²SCAN single point with Bader charges (8 atoms, 2,048 k-points, spin-polarised): 42 s on 16 vCPUs (AMD EPYC)."]}}